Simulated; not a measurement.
{"formula": "Cu2HgSnTe4", "space_group": "I-42m", "property": "barrier to an atom's migration", "of": {"atom": "Cu", "mechanism": "interstitial", "path": "the easiest that leads in all three directions"}, "method": {"name": "r²SCAN+rVV10 in a supercell, on paths from nudged elastic bands in the learned potential PET-MAD", "program": "The DFT code, with UPET 0.3.1 and ASE 3.30 for the paths"}, "notes": ["The barrier is the least energy, above the lowest form of one isolated interstitial, at which the hops that were found join into one network in three directions. The energy to make the interstitial, its binding to other defects, and zero-point motion are left out.", "The search follows a limited number of forms and hops, and can miss a lower path.", "Fixed settings of the search for hops, unless a run says otherwise: BFGS relaxes the defect's forms to 0.015 eV/Å or for 150 steps, whichever comes first. Each hop is first relaxed halfway along, in up to 5 of the roomiest ways past the atoms in between. Only hops that may bear on a barrier, and a few more, get a band, by one of those ways. Another way gets one only if its middle lies below that band's top, so a lower way can be missed. A band starts with 5 to 9 images between its ends, and has springs of 1 eV/Å² and the improved tangent. FIRE moves it to 0.3 eV/Å or for 25 steps, and then, with its top image climbing and looser limits for the others, to 0.04 eV/Å or for 80 steps. A band that passes a resting place is split there. A top image that hasn't settled is then moved on its own, by BFGS. A hop is given up if its ends relax to other places, if over 0.12 eV/Å is left on its top image, or if an atom jumps over 2.2 Å between images. In a larger cell BFGS relaxes each form and saddle to 0.01 eV/Å or for 110 steps, with a saddle kept from moving along its band. Any band still running 120 minutes into the search is stopped, and so is any relaxation at 180 minutes.", "Fixed settings of DFT's correction of a hop: it takes up to 10 quasi-Newton steps, which start from the potential's force constants and move no atom over 0.2 Å. They end once the next is predicted to change the energy by under 0.02 eV, or 0.06 after the last that is allowed, and that change is added. A saddle whose first forces reach 0.15 eV/Å (rms) is also tested by a step off it, if any step is left.", "The values leave out spin–orbit coupling.", "The remaining notes are on the crystal's structure and ground state.", "r²SCAN+rVV10 puts Cu's and Ag's filled d levels too high, so such a compound's gap is typically 0.6 to 1.1 eV too narrow, and can close."], "caution": "Some of these results are doubtful; see the notes after them.", "values": {"barrier_in_all_three_directions_eV": 0.24, "hops_calculated_in_DFT": [{"between": "form A and form C", "length_Å": 1.78, "direction": "along ⟨110⟩", "saddle_above_the_lowest_form_eV": 0.17}, {"between": "form B and form D", "length_Å": 0.91, "saddle_above_the_lowest_form_eV": 0.18}, {"between": "form A and form C", "length_Å": 2.56, "direction": "along ⟨201⟩", "saddle_above_the_lowest_form_eV": 0.24}, {"between": "form B and form C", "length_Å": 2.32, "saddle_above_the_lowest_form_eV": 0.24}, {"between": "form A and form B", "length_Å": 2.19, "saddle_above_the_lowest_form_eV": 0.24}, {"between": "form A and form A", "atoms_move_by_Å": [2.55, 2.55], "saddle_above_the_lowest_form_eV": 0.44}], "energy_above_the_lowest_form_eV": {"form A": 0.0, "form B": 0.08, "form C": 0.1, "form D": 0.18}, "neighbours_of_the_moving_atom": {"at_the_limiting_saddle": "3 Te at 2.67 to 3.07 Å, 1 Hg at 2.68 Å and 1 Cu at 2.41 Å", "nearest_other_atom_there": "Sn at 3.00 Å", "nearest_Te_there_had_they_not_moved": "2.60 to 3.02 Å"}, "by_the_learned_potential_alone": {"barrier_in_all_three_directions_without_size_correction_eV": 0.27, "energies_along_the_limiting_hop_without_size_correction_eV": [0.02, 0.09, 0.22, 0.18, 0.18, 0.14, 0.06], "limiting_hop_bows_by_Å": 0.7}}, "structure": {"cell": {"a": 6.22, "c": 12.295}, "sites": [["Cu", "4d", 0, 0.5, 0.25], ["Hg", "2a", 0, 0, 0], ["Sn", "2b", 0, 0, 0.5], ["Te", "8i", 0.2476, 0.2476, 0.3574]], "relaxed_in": "r²SCAN+rVV10", "starting_structure": "a calculated one from the Materials Project"}, "ground_state": {"method": "r²SCAN+rVV10", "program": "dft", "energy_above_hull_meV_per_atom": 2, "magnetic_order": "none"}, "notes_on_the_results": {"notes": ["The supercell has 64 atoms and repeats every 12.4 Å, with the crystal's lattice held. The interstitial is neutral, since the crystal comes out as a metal. If the real one has a gap, its interstitial may be charged, and have another barrier.", "The potential's own figures, the hops' lengths and the neighbours at the saddle come from structures that the learned potential PET-MAD relaxed and DFT didn't. The potential was trained on r²SCAN.", "As the potential relaxes it in this supercell, without DFT, the interstitial can rest in several forms. Form A is at (0.15, 0.15, 0.18), with 3 Te at 2.61 to 2.65 Å, 1 Hg at 2.67 Å and 2 Cu at 2.50 Å. Form B, which is 0.02 eV higher, is at (0.08, 0.38, 0.05), with 3 Te at 2.62 to 2.72 Å, 1 Hg at 2.75 Å and 1 Cu at 2.54 Å. Form C, which is 0.08 eV higher, is at (0.35, 0.35, 0.18), with 3 Te at 2.60 to 2.63 Å, 1 Sn at 2.75 Å and 2 Cu at 2.47 Å. Form D, which is 0.10 eV higher, is at (0.00, 0.50, 0.00), with 4 Te at 2.75 to 2.92 Å, 2 Sn at 3.17 to 3.30 Å and 2 Cu at 2.75 to 2.99 Å.", "For the lowest interstitial, the limiting saddle, the other forms and the other saddles, DFT's energy is that of a structure which the potential relaxed and DFT didn't, since DFT's forces on it were already small.", "The barrier isn't corrected for the strain between the defect and its periodic copies, which is often worth 0.1 eV. The potential's correction, from a cell of 320 atoms (23.2 Å), wasn't applied, since its energies shift there against each other by up to 0.18 eV, which is more than strain would explain, so the cell's size may matter more than usual.", "On the potential's interstitial and saddle, r²SCAN+rVV10 found forces of 0.05 eV/Å (rms), for which the change from relaxing, under 0.02 eV, was only estimated.", "Of 20 candidate hops, the potential has a finished band for 17. With no correction for the cell's size, it has the limiting hop's top at 0.22 eV. The lowest hops that this calculation left to the potential are one from form C to form C, of 2.66 Å along ⟨110⟩, with its top at 0.27 eV; one from form A to form C, in which 2 atoms move together, by 2.55 and 2.52 Å, at 0.37 eV; one from form A to form B, in which 2 atoms move together, by 2.63 and 2.55 Å, at 0.38 eV.", "The easiest path takes 0.24 eV, by a calculation that rests partly on structures which only the potential relaxed.", "To the potential this lattice is squeezed, with a mean pressure of 1.1 GPa, which can shift its own values.", "In the supercell the potential has 0.16 eV for the saddle that limits its own easiest path, and on the same structures, with no atom moved, a second potential, PET-OMat, has 0.13 eV."]}, "run_times": {"this_property": ["The learned potential PET-MAD, relaxations and nudged elastic bands for an interstitial's hops, then single points of the smaller cell in PET-OMat (65 atoms, at least 17 paths, minima and saddles relaxed again with 321 atoms): 13 min on 16 vCPUs (AMD EPYC).", "The learned potential PET-MAD, finite-difference Hessian to precondition DFT's steps, 10 runs (65 atoms): 49 to 80 s each on 4 vCPUs (AMD EPYC), summing to 11 min.", "r²SCAN+rVV10 single point, 10 runs (65 atoms, 32 k-points): 2.1 to 8.5 min each on 16 vCPUs, summing to 35 min.", "Together these used 13 vCPU-hours."]}}